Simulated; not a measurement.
{"formula": "Ti3Ni4Bi2Sb2", "space_group": "I-42m", "property": "band gap under pressure", "method": {"name": "r²SCAN, from cells of slightly less and more volume with the shape and atoms relaxed, at 0 K", "program": "dft", "known_error": "In our tests of r²SCAN on nine mostly stiff crystals without moments, the gap's dE/d ln V was on average 1.0 eV from the measured one and its dE/dP 7 meV per GPa, though a soft crystal's error per GPa can be many times that."}, "notes": ["The slopes leave out spin–orbit coupling, which can change them."], "caution": "Some of these results are doubtful; see the notes after them.", "structure": {"cell": {"a": 5.929, "c": 11.845}, "sites": [["Ti", "2a", 0, 0, 0], ["Ti", "4d", 0, 0.5, 0.25], ["Ni", "8i", 0.2351, 0.2351, 0.134], ["Bi", "4c", 0, 0.5, 0], ["Sb", "4e", 0, 0, 0.2635]], "relaxed_in": "r²SCAN", "starting_structure": "a calculated one from the Open Quantum Materials Database"}, "values": {"gap_slope_with_pressure_meV_per_GPa": 1.7, "gap_slope_with_log_volume_eV": -0.2, "least_direct_gap_slope_with_log_volume_eV": -1.16, "hydrostatic_bulk_modulus_GPa": 117}, "ground_state": {"method": "r²SCAN", "program": "dft", "energy_above_hull_meV_per_atom": 0, "band_gap_eV": 0.61, "band_gap_with_spin_orbit_eV": 0.57, "magnetic_order": "none"}, "notes_on_the_results": {"notes": ["With 2% less and more volume (steps of 0.02 in ln V), and the shape and atoms relaxed, the pressure changes by +2.45 and −2.23 GPa, which is a bulk modulus of 117 GPa. Each 1% of volume changes a by 0.32% and c by 0.36%.", "The r²SCAN gap changes by +3 meV when squeezed and by −5 meV when stretched, so dE/d ln V is −0.20 eV and dE/dP is 1.7 meV per GPa.", "The least direct gap changes by +23 meV when squeezed and by −23 meV when stretched, so its dE/d ln V is −1.16 eV and its dE/dP is 10.0 meV per GPa.", "A slope of under 1 eV in the volume is within the method's error, so even its sign is unsure.", "The remaining notes are on the crystal's structure and ground state.", "Without spin–orbit coupling, a narrow gap in r²SCAN of a compound of Sb, Te, Hg or Tl can be too wide as well as too narrow."]}, "run_times": {"this_property": ["r²SCAN relaxation in a fixed cell, 5 runs (11 atoms, 200 k-points): from 12 s (1 step) to 21 s (4 steps) on 16 vCPUs (AMD EPYC), summing to 82 s.", "r²SCAN single point with band energies, 3 runs (11 atoms, 147 k-points, bands at 39 k-points): 32 to 35 s each on 4 vCPUs (AMD EPYC), summing to 1.7 min.", "Together these used 29 vCPU-minutes."]}}